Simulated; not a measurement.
{"formula": "FeAsO4", "space_group": "P-1", "property": "refractive index and optical absorption", "method": {"name": "r²SCAN+U by independent particles, moved to HSE06's gap, without excitons, local fields, phonons or spin–orbit coupling", "program": "dft", "known_error": "We have no test on magnets, and in our tests on 54 other crystals with direct gaps over 1.2 eV, it missed the refractive index measured below the gap by 3% on average."}, "notes": ["In a magnet one shift for all transitions is crude, and those within an ion's own shell, which colour many such crystals, are missing.", "The onsets share the error of HSE06's gap. In our tests on 44 magnetic insulators of 3d metals, HSE06 missed the measured gap, mostly an edge of absorption, by 0.7 eV on average, and was usually too wide.", "The remaining notes are on the crystal's structure and ground state.", "In our tests on oxides, the gap in r²SCAN with a U missed measured ones by 0.5 eV on average, and was about as often too wide as too narrow.", "r²SCAN+U can choose the wrong magnetic order, or give one to a crystal that really has none."], "values": {"refractive_index_at_long_wavelengths": 1.83, "electronic_permittivity": 3.33, "refractive_index_at_589_nm": 1.87, "refractive_index_at_589_nm_by_polarisation": {"at 15° from b": 1.85, "nearly perpendicular to the bc plane": 1.88, "at 5° from c": 1.89}, "birefringence_at_long_wavelengths": 0.038, "birefringence_at_589_nm": 0.045, "abbe_number": 23, "onset_of_direct_absorption_at_1_per_μm_eV": 4.25, "onset_above_band_gap_eV": 0.03, "onset_of_direct_absorption_at_10_per_μm_eV": 4.45, "direct_absorption_at_589_nm_per_μm": 0, "efficiency_of_an_ideal_solar_cell_0.5_μm_thick_by_direct_absorption_percent": 0.0}, "structure": {"cell": {"a": 5.308, "b": 5.394, "c": 6.503, "alpha": 72.18, "beta": 86.59, "gamma": 68.7}, "sites": [["Fe", "2i", 0.2066, 0.2616, 0.2009], ["As", "2i", 0.167, 0.1323, 0.725], ["O", "2i", 0.0834, 0.3593, 0.8774], ["O", "2i", 0.1087, 0.9446, 0.293], ["O", "2i", 0.2594, 0.2873, 0.4846], ["O", "2i", 0.4223, 0.844, 0.865]], "relaxed_in": "r²SCAN+U (U = 2.5 eV on Fe)", "starting_structure": "a guess, made by putting other elements into another crystal's structure, and relaxing or resizing it with learned potentials"}, "ground_state": {"method": "r²SCAN+U", "program": "dft", "energy_above_hull_meV_per_atom": 0, "magnetic_order": "antiferromagnetic"}, "notes_on_the_results": {"notes": ["Every transition is moved up by 1.13 eV, which makes the least direct gap 4.25 eV, as in HSE06. The band gap in HSE06 is 4.22 eV, and without phonons nothing is absorbed between the two.", "The transition across r²SCAN+U's least direct gap is weak: its Kane energy 2|p|²/m is 0.02 eV, as a mean over polarisations. No transition at that point up to 3.0 eV higher has a mean Kane energy of 1 eV.", "The polarisations' onsets lie close together: their spread, from where one reaches 1 per μm to where all do, is 0.06 eV.", "Up to 11 eV, the mean ε₂, smoothed by 0.1 eV, has peaks of 3.2 at 5.3 eV, 2.6 at 5.9 eV and 2.0 at 7.8 eV."]}, "run_times": {"this_property": ["HSE06 single point with band energies (24 atoms, 24 k-points, bands at 7 k-points, spin-polarised): 66 s on 16 vCPUs (AMD EPYC).", "r²SCAN+U single point with independent-particle optics (24 atoms, 120 k-points, 60-point k-mesh for the optics, 202 bands, k·p interpolation between the k-points, spin-polarised): 84 s on 16 vCPUs (AMD EPYC).", "r²SCAN+U single point with independent-particle optics (24 atoms, 120 k-points, 1 k-point for the optics, 58 empty bands, spin-polarised): 49 s on 16 vCPUs (AMD EPYC).", "Together these used 53 vCPU-minutes."]}}